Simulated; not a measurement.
{"formula": "BiInS3", "space_group": "Pnma", "property": "point defect", "of": {"defect": "interstitial H"}, "method": {"name": "DD-RSH-CAM supercell at one k-point, with the atoms held where r²SCAN+rVV10 left them after a search in PBEsol, and corrected for its size", "program": "VASP 6.6.1, with our DFT code for the band gap and the permittivities, and pydefect 0.10.1 for the correction", "known_error": "Hydrogen's levels were 0.13 eV from measured ones on average in eight semiconductors."}, "notes": ["Charges from +1 to −1 were calculated, in a supercell of 60 atoms whose images lie 10.1 Å apart. There, at one mean-value k-point, away from Γ, VASP relaxed eleven defect structures with PBEsol, and then, with r²SCAN+rVV10, the best at each charge that the defect held. A relaxation stops, often at its first step in the second functional, once it is predicted to gain under 4 meV more in the first or 8 meV in the second, and that gain is counted. One that runs out of steps may have up to 50 meV left. The size correction (after Kumagai and Oba) uses a static permittivity of 18 to 35 by axis.", "Only its likeliest places were calculated, so a lower one may have been missed. Only the nearest neighbours are listed, so longer bonds may be left out.", "The remaining notes are on the crystal's structure and ground state.", "Without spin–orbit coupling, the gap in r²SCAN+rVV10 of a compound of Pb, Bi or Po can be far wider than the real one, as it is in PbTe and Bi₂Te₃.", "With spin–orbit coupling a gap in r²SCAN+rVV10 is usually too narrow, so it needn't be nearer the real one than the gap without."], "caution": "The crystal's structure or ground state is in some doubt; see the notes after the results.", "values": {"host_band_gap_eV": 2.29, "stable_charges": [1, 0], "transition_levels": [{"charges": "+1/0", "above_valence_band_eV": 2.22, "below_conduction_band_eV": 0.07}]}, "structure": {"cell": {"a": 9.333, "b": 3.903, "c": 13.11}, "sites": [["Bi", "4c", 0.0166, 0.25, 0.155], ["In", "4c", 0.1571, 0.25, 0.5428], ["S", "4c", 0.1605, 0.25, 0.9776], ["S", "4c", 0.3053, 0.25, 0.7095], ["S", "4c", 0.4965, 0.25, 0.1153]], "relaxed_in": "r²SCAN+rVV10", "starting_structure": "a calculated one from the Alexandria database"}, "ground_state": {"method": "r²SCAN+rVV10", "program": "our DFT code", "energy_above_hull_meV_per_atom": 0, "magnetic_order": "none"}, "notes_on_the_results": {"notes": ["VASP then ran DD-RSH-CAM on three of the defect's structures and on the perfect cell, with the atoms held. Those are the states that were stable in r²SCAN or might become so, and the hybrid hasn't tested any other charge. The valence-band top is the perfect cell's highest level, moved by r²SCAN's step from its k-point to the true top, and the gap of 2.3 eV is DD-RSH-CAM's by our DFT code. These values leave out spin–orbit coupling, which narrows the ground state's gap by 0.32 eV. DD-RSH-CAM's share of exact exchange falls from 100% at short range to 11% at long range, which is the inverse of the crystal's electronic permittivity, and is half way between at 0.4 Å.", "As the Fermi level rises through the gap, the defect's charge goes from +1 to 0. (+1/0) lies 2.22 eV above the valence-band top and 0.07 eV below the conduction-band bottom. No negative state was found to be stable in the gap (though the crossing (0/−1) lies only 0.02 eV inside the conduction band).", "Counting from the valence-band top, the study from r²SCAN+rVV10's energies, in HSE06's gap of 2.2 eV, has (+1/−1) at 2.04 eV. That puts (+1/−1) 0.13 eV below HSE06's conduction-band bottom.", "At a charge of +1, it has 1 S at 1.38 Å. At a charge of 0, with one unpaired electron and 59% of the atoms' spin on one Bi, it has 1 S at 1.38 Å.", "The remaining notes are on the crystal's structure and ground state.", "Learned potentials relaxed some other structures of this formula and put them higher, and DFT didn't calculate them, so one may still be lower."]}, "run_times": {"this_property": ["Our DFT code, r²SCAN DFPT permittivity and Born charges with their ground state (20 atoms, 36 k-points, further k-points of its own for the field's response): 36 s on 16 vCPUs (AMD EPYC).", "Our DFT code, RPA@r²SCAN dielectric matrix at one q-point with its ground state (20 atoms, 2 k-points, 1,992 empty bands, 150 eV screening cutoff): 96 s on 16 vCPUs (AMD EPYC).", "Our DFT code, DD-RSH-CAM single point (20 atoms, 24 k-points): 79 s on 32 vCPUs (AMD EPYC).", "Our DFT code, DD-RSH-CAM's screened stand-in single point with band energies (20 atoms, 24 k-points, bands at 3 k-points): 2.1 min on 32 vCPUs (AMD EPYC).", "Our DFT code, r²SCAN single point, 2 runs (20 atoms): 10 s (20 k-points) and 20 s (84 k-points) on 4 vCPUs (AMD EPYC).", "Our DFT code, r²SCAN single point with band energies, 2 runs (20 atoms, 20 k-points): 10 s (bands at 32 k-points) and 13 s (bands at 67 k-points) on 16 vCPUs (AMD EPYC).", "Our DFT code, r²SCAN single point with band energies, 3 runs (20 atoms): from 15 s (20 k-points, bands at 10 k-points) to 16 s (20 k-points, bands at 17 k-points) on 4 vCPUs (AMD EPYC), summing to 46 s.", "Our DFT code, HSE06 single point with band energies (20 atoms, 24 k-points, bands at 3 k-points): 90 s on 32 vCPUs (AMD EPYC).", "Our DFT code, r²SCAN DFPT Γ-point phonons, permittivity and Born charges with their ground state (20 atoms, 36 k-points, further k-points of its own for the field's response): 70 s on 16 vCPUs (AMD EPYC).", "pydefect, finite-size charge corrections, 13 runs: 2 to 3 s each on 4 vCPUs (AMD EPYC), summing to 29 s.", "Its runs, timed or not, include those on the perfect crystal, and the semilocal search for the defect's structures."]}}